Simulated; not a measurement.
{"film": "NiSi2", "face": "NiSi₂(111)", "precursor": "Ni(CH2CHCH2)2", "co_reactants": ["SiH3Cl"], "about": "A calculated cycle of thermal atomic layer deposition (ALD), in growth on one face of the film itself, so it says nothing of nucleation on another material. Its values are calculated, and use a measurement only where they say so. The precursor and the process may never have been tried, and volatility wasn't calculated. * marks an adsorbed species, (g) a gas and (s) a solid. Formulas show which atoms are joined, and no multiple bonds.", "caveat": "In rev-vdW-DF2's tests of this slab with Cl, CO and an adatom, a finer k-mesh than the energies' moved an energy of adsorption by up to 0.02 eV (2.5%), a wider cell (where the site was the same) by 0.009 eV (1.1%), and more held layers by 0.01 eV (1.2%), where the percentages are of those energies' mean size.", "series": ["Thermal ALD on NiSi₂(111) with SiH3Cl, in which the metal's precursor changes", "Thermal ALD on NiSi₂(111) from Ni(CH2CHCH2)2, in which the co-reactant changes", "Thermal ALD from Ni(CH2CHCH2)2 and SiH3Cl, in which the film or its face changes"], "conditions": "Ni(CH2CHCH2)2 at 10 Pa for 2 s, then SiH3Cl at 100 Pa for 10 s, each followed by 5 s in vacuum.", "method": {"slab": "The slab was cut from the crystal at rev-vdW-DF2's lattice (a = 5.437 Å), and is 10.9 Å thick, with its lowest 50% of atoms held and Si outermost. In rev-vdW-DF2 it had the lowest surface energy of 18 endings of 9 low-index faces that aren't polar, each in its smallest cell, at chemical potentials midway between those of the film's equilibria with its two neighbouring solids.", "dft": "Plane-wave PAW DFT in our DFT code. Each adsorbed fragment and each step was calculated alone on a slab about 11 to 14 Å wide. Learned potentials proposed poses and paths, and rev-vdW-DF2 gave the structures and the adsorbates' harmonic vibrations. r²SCAN+rVV10, optB88-vdW and RPBE are single points on those. optB88-vdW is close kin to rev-vdW-DF2, so their agreement shows little. RPBE has no dispersion, and can leave a molecule unbound on those structures, which acts as a false barrier to its landing, so its kinetics means little for bulky precursors.", "network": "The steps were listed by rule: the loss of each ligand, the scissions of small fragments, chosen transfers of H and of ligands, and the ways to volatile products. A step outside that list may be faster. A metal complex or silane that any of our cycles doses is taken only in the pose in which it lands, even where a step makes it on the face. Some have a form that is lower by 0.2 to about 2 eV, so such a step can be far too slow. A larger ligand breaks down only by the one or two routes that a rough search with the learned potential PET-MAD found easiest, and takes H in one order. That choice matters: for one Ru precursor, adding other cycles' carbon fragments cut the growth 7 to 600 times, and the precursor's own deposition thousands of times.", "rates": "Harmonic transition-state theory, on the adsorbates' own modes less a saddle's lowest, with those under 50 cm⁻¹ raised to that, and ideal gases with their full entropy. There's no tunnelling, and equivalent paths count once. Diffusion and a molecule's landing in its adsorbed state are assumed to have no barrier. An atom joins or leaves a solid, with no barrier, as a bare adatom. On a flat face a lone one usually lies well above the solid, so the last ligand may leave more easily at a real step or island. A metal atom can also do so with one of the face's O, as at a kink, and in a further run with one halogen. Either can give etching, which may or may not be real. Where DFT's layers of a compound film's own elements, or of Al or Zn, gather into islands, atoms also pass straight between those and the solids, which can speed etching as well as growth, though a step's values are a lone adatom's. Other atoms first have to leave theirs.", "simulation": "Our own mean-field rate equations, with 15 sites a nm² and nothing fitted to measurements, ran from the clean face for up to 100 cycles. Residues can go on building up for thousands, so even a growth that isn't marked as still changing may later fall, or stop. By-products never return, one with a metal, Si or B but no C or H leaves no faster than its vapour pressure in that functional allows (where it isn't also a reactant, and the calculated solids and 100 Pa of O2 can make it up; RPBE's is often many powers of ten above the others', and can give false etching), and the face keeps its structure. In a cycle, residues stay on top and block the face, and a solid that their chemical potentials favour is only noted. The precursor was also run by itself, on the steps that all its cycles on this face share, and once more with its metal's carbides, nitrides, oxides and phosphides free to grow and one atomic layer of the film within reach. Any carbon of its own can also become graphite, with no barrier, in a third such run, and in no other. In those three its own O, and its N except on a nitride, are crowded as its other fragments are. No other solid has a surface of its own, so the model can miss the growth of an oxide that ends a real window. The cycles ended sooner only where they repeated exactly, or were very slow to integrate. Any others are marked as still changing if their deposit varied by over 5% plus 0.005 atoms a nm² in the last 30, unless they swing. A swing's mean can depend on the time steps. The metal and each calculated compound of the film's two elements can grow, with no barrier to nucleation or to mixing, though a bare metal atom reaches a compound only through its pure solid, and one atomic layer of the earlier film can react in each cycle, or in the whole of a reactant's run by itself. Many windows rest on that depth. Si or B that nothing takes up stays adsorbed, so its dose limits itself by assumption. Bare foreign adatoms that are under 1e-20 a site name no solid, unless the face also holds islands of them, or bare carbon chains.", "crowding": "A fragment's binding weakens as in DFT's layers of it, or of one with the same two or more atoms other than H, and steeply beyond the densest, which a small cell can make too sharp for a large ligand. Any other, and NH3, is raised by the layer's spreading pressure times its van der Waals footprint, and if it's volatile by at most its binding. Any attraction in DFT's layers is left out, unless single atoms gather into islands. A gas with a calculated vapour pressure counts as volatile above 1e-4 Pa, a sharp switch that can itself start or stop the growth. Only this cycle's own layers lend their curves, so another cycle on this face may crowd the same fragment differently. A molecule that may lie on top of the layer takes almost no room, so one that evaporates slowly can pile up past a layer. A metal complex's saddle is raised as its reactants are, and any other by the mean of its two sides. There are no hydrogen bonds between unlike species, so NH3 and H2O are hindered too much. In 5678 of our rev-vdW-DF2 calculations of a fragment or a saddle in a layer of another, made after this rule was chosen, the mean rise was 0.52 eV, and 0.80 eV by this rule, whose mean error was 0.50 eV (77% of the rises' mean size). 40% of those layers were of O, CO, Cl or F, and 75% on pure metals. A full layer can jam, since a step's products need their whole size in it, which can give a false lack of growth. Growth can be very sensitive to those sizes: making one residue 7% smaller cut one cycle's a hundredfold, and giving fragments that differ only in H their own sizes, in place of one, moved some onsets by over 200 K, in several functionals alike. The model also assumes that H crowds only H, that bare metal atoms crowd only each other, that a co-reactant's own O, N, halogen, Si, B, Al or Zn species crowd only each other (but for O beside a halide or oxide precursor), and that all the rest crowd each other. In DFT's layers those groups do crowd each other. The assumption stands in for a real layer's defects and for reactions on top of it, so the groups' amounts can add up to more than a real face holds. One further run has a single group. Where a layer was calculated in two cells, and its lone fragment binds more strongly in the wider one than in the narrower, that gain is left out, as is any smaller repulsion."}, "checks_against_measurements": ["This model missed our pass mark against published processes (70% of each outcome right, and temperatures within 50 K, better than guessing their median and 75% in order). So did an earlier version, whose cases guided its changes. It ran at its own doses, on flat faces, and is fitted to no case, but wasn't built blind to any. Growth counted, self-limited or not, at any temperature that the paper tried, unless one foreign solid stayed favoured. The figures are rev-vdW-DF2's. Its new cases are too few for a pass. Of 6 processes that grew the metal, it grew it in 3, but all of those are just old cases with one more dose. In 6 that grew an oxide or a nitride, it grew no metal, but nothing else either. For 7 precursors, its temperatures of decomposition were a mean 219 K from the published ones (42% of the absolute temperature; +162 K with its sign), or 120 K (23%; +40 K) if their carbon can become graphite, against 85 K for guessing their median. Many of the published ones are only upper bounds, and one is disputed. On the old cases, which are no test of the changes, it grew the metal in 19 of the 24 that did (RPBE in 4, and rev-vdW-DF2 in 2 if every adsorbate crowds every other), and wrongly in 3 of the 11 that didn't. It was off by 78 K (16%; +58 K) in 18 lowest reported temperatures of growth, against 47 K for guessing, and by 267 K (50%; +255 K) in 8 of decomposition, or 126 K (24%; +37 K) with graphite, against 86 K. Temperatures outside 50 to 650 °C count as those ends, and without graphite 9 of the 15 precursors didn't decompose below 650 °C. Most of the processes that grew the metal burn the ligands of Ru, Rh or Ir, and none confirms the model's growth from a chloride, or of a silicide or an aluminide.", "Against the tabulated enthalpies of 26 whole reactions of 12 precursors (halides, carbonyls and RuO₄), for each molecule of precursor, the mean absolute error was 1.57 eV (47% of the mean size) in rev-vdW-DF2, 1.59 (47%) in r²SCAN+rVV10, 1.94 (57%) in optB88-vdW and 1.76 (52%) in RPBE. Every one was too far uphill in every method, so the methods' spread doesn't show this error. VASP repeated three of them in all but RPBE, and was a further 0.05 to 0.36 eV uphill (2% to 13% of the error). In rev-vdW-DF2, 93 differences between them of over 0.3 eV (5.1 on average) were 15% off, and 95% had the right sign. So rev-vdW-DF2 missed our pass mark (0.5 eV and 15%). For 3 that burn two precursors' ligands, the mean absolute error was 5.53 eV (8.9% of the mean size) in rev-vdW-DF2, 4.46 (7.1%) in r²SCAN+rVV10, 5.67 (9.1%) in optB88-vdW and 4.88 (7.8%) in RPBE. So rev-vdW-DF2 missed our pass mark (the same).", "Against 15 barriers of small molecules on Ru, Rh, Ir and NiAl, derived from measurements (three are those of functionals that match molecular beams, one of them RPBE), the mean absolute error was 0.41 eV (46% of the mean size) in rev-vdW-DF2, 0.50 (55%) in r²SCAN+rVV10, 0.35 (39%) in optB88-vdW and 0.16 (18%) in RPBE. On average rev-vdW-DF2 put the 7 from the gas 0.56 eV (77%) too low, the 5 splittings on the surface 0.29 eV (31%) too low and the 3 recombinations 0.28 eV (22%) too high. In rev-vdW-DF2, 29 differences between them of over 0.2 eV (0.87 on average) were 58% off, and 86% had the right sign. So rev-vdW-DF2 missed our pass mark (0.2 eV and 25%, with differences under 50% off and 85% right in sign). RPBE met it. Trends between faces are barely tested. No measured case had a halogen, a precursor or a large ligand, or was on Mo or a silicide.", "Against 9 binding energies of H, O and small molecules on Ru, Rh and Ir, derived from measurements, the mean absolute error was 0.33 eV (29% of the mean size) in rev-vdW-DF2, 0.49 (43%) in r²SCAN+rVV10, 0.33 (29%) in optB88-vdW and 0.29 (25%) in RPBE. In rev-vdW-DF2, all of them were too strong. RPBE's error is mostly that of NH₃ and two alkanes, which it binds too weakly or not at all. In rev-vdW-DF2, 7 differences between them of over 0.2 eV (0.61 on average) were 25% off, and 100% had the right sign. So rev-vdW-DF2 missed our pass mark (0.2 eV and 25%, with differences under 50% off and 85% right in sign). Trends between faces are barely tested. No measured case had a halogen, a precursor or a large ligand, or was on Mo or a compound."], "this_network": {"fragments": 59, "steps": {"with a saddle": 83, "with no saddle on their lowest proposed path": 3, "dropped, since a fragment of theirs falls apart by itself": 1}, "layers": 13}, "how_steps_are_given": "Each functional's list is the reaction energy and the barrier (electronic, in eV), and log10 of the rate constant per second at 200, 300 and 400 °C. All are for the bare face, and count from reactants that lie apart, so crowding changes them. A rate is the constant times each reactant's coverage, and a landing's is for one site at its dose's pressure. The bonds and the prefactor are rev-vdW-DF2's, and the prefactor goes with the electronic barrier at 300 °C. The lists of fastest steps rank only scissions, chosen transfers and desorption, and not additions or most other reverse steps, which may be faster.", "cycle": {"simulation": "rev-vdW-DF2's at 250 °C", "outcome": "unlimited growth, off the film's composition, with solid C favoured", "its last cycle's balance for each Ni atom, to two figures, without traces but with side reactions, which an endless supply of gas can make huge": "Ni(CH2CHCH2)2(g) + 0.094 SiH3Cl(g) → 0.005 Ni31Si12(s) + 0.026 Ni3Si(s) + 0.76 Ni(s) + 1.1 CH3CHCH2(g) + 0.9 CH2CCH2(g) + 0.082 HCl(g)", "route": "One closed route along that cycle's net flows, for one unit of Ni. Others run beside it, so its net reaction needn't be the balance. On balance this route takes up no SiH3Cl.", "net": {"reaction": "Ni(CH2CHCH2)2(g) → Ni(s) + CH3CHCH2(g) + CH2CCH2(g)", "electronic energy, and free energy at 200, 300 and 400 °C with each gas at 1 bar, in eV": {"rev-vdW-DF2": [0.23, -0.68, -0.86, -1.04], "r²SCAN+rVV10": [0.3, -0.61, -0.79, -0.96], "optB88-vdW": [0.18, -0.73, -0.91, -1.08], "RPBE": [0.12, -0.79, -0.96, -1.14]}, "agreement": "The functionals agree on the sign at 300 °C, where they differ by up to 0.17 eV, or 19% of its mean size.", "by_other_methods": {"about": "Enthalpy at 298 K, partly from measurement. The gases and the solid's free atoms are in each method, in Gaussians, with rev-vdW-DF2's vibrations. The atoms condense by their elements' measured enthalpies of sublimation (CRC Handbook, 2000), and a compound forms from its elements in rev-vdW-DF2. It has no spin–orbit coupling, whose lowering of a heavy atom would put deposition further downhill. No rate or simulation uses it. Against the tabulated enthalpies of 12 reductions of gaseous halides and oxides by H₂, the mean absolute error was 0.46 eV (20% of the mean size) in ωB97M-V, 0.55 (23%) in ωB97M(2) and 0.35 (15%) in CCSD(T). So ωB97M-V missed our pass mark (0.5 eV and 15%). On the 26 reactions by which the slabs' methods were checked, the mean absolute error was 0.72 eV (21% of the mean size) in ωB97M-V, 0.85 (25%) in ωB97M(2) and 0.32 (9.4%) in CCSD(T). On the 3 that burn ligands, the mean absolute error was 1.68 eV (2.7% of the mean size) in ωB97M-V, 1.68 (2.7%) in ωB97M(2) and 0.32 (2.1%) in CCSD(T) (on the 1 that gave a value). No scored case had Rh or Ir. The double hybrid ωB97M(2) can break down on Ni and Co complexes: it gives 4.0 eV for Ni(CO)4 → Ni + 4 CO, over twice CCSD(T)'s 1.9. No scored case had Co.", "enthalpy_at_25_°C_eV": {"CCSD(T)": 0.39, "ωB97M-V": -0.54, "ωB97M(2)": 1.32}}}, "doses": [{"dose": "Ni(CH2CHCH2)2", "sum": "Ni(CH2CHCH2)2(g) → Ni(s) + CH3CHCH2(g) + CH2CCH2(g)", "steps": [{"step": "Ni(CH2CHCH2)2(g) → Ni(CH2CHCH2)2*", "rev-vdW-DF2": [-2.9, 0.0, 3.8, 3.8, 3.8], "r²SCAN+rVV10": [-3.17, 0.0, 3.8, 3.8, 3.8], "optB88-vdW": [-2.99, 0.0, 3.8, 3.8, 3.8], "RPBE": [-1.52, 0.0, 3.8, 3.8, 3.8]}, {"step": "Ni(CH2CHCH2)2* → Ni(CH2CHCH2)* + CH2CHCH2*", "rev-vdW-DF2": [-0.58, 0.17, 11.3, 11.7, 11.9], "r²SCAN+rVV10": [-0.65, 0.15, 11.5, 11.8, 12.1], "optB88-vdW": [-0.49, 0.15, 11.5, 11.8, 12.0], "RPBE": [-0.61, 0.08, 12.3, 12.5, 12.6], "bonds_at_the_saddle": "Ni–C 2.82 Å", "log10_prefactor": 13.1}, {"step": "Ni(CH2CHCH2)* → Ni(CH2CCH2)* + H*", "rev-vdW-DF2": [0.79, 1.73, -3.0, -0.1, 2.0], "r²SCAN+rVV10": [0.78, 1.83, -4.1, -1.0, 1.3], "optB88-vdW": [0.77, 1.74, -3.1, -0.1, 2.0], "RPBE": [0.88, 1.71, -2.7, 0.2, 2.2], "bonds_at_the_saddle": "C–H 2.04 Å", "log10_prefactor": 15.2}, {"step": "Ni(CH2CCH2)* → Ni* + CH2CCH2*", "rev-vdW-DF2": [-0.34, 0.27, 9.9, 10.4, 10.8], "r²SCAN+rVV10": [-0.42, 0.31, 9.5, 10.1, 10.5], "optB88-vdW": [-0.3, 0.21, 10.6, 11.0, 11.3], "RPBE": [-0.29, 0.14, 11.4, 11.6, 11.8], "bonds_at_the_saddle": "Ni–C 2.88 Å", "log10_prefactor": 12.8}, {"step": "CH2CHCH2* + H* → CH3CHCH2*", "rev-vdW-DF2": [-0.15, 0.72, 6.9, 8.2, 9.1], "r²SCAN+rVV10": [-0.06, 0.79, 6.1, 7.6, 8.6], "optB88-vdW": [-0.13, 0.76, 6.4, 7.8, 8.8], "RPBE": [-0.24, 0.59, 8.2, 9.3, 10.0], "bonds_at_the_saddle": "C–H 1.38 Å", "log10_prefactor": 14.5}, {"step": "CH3CHCH2* → CH3CHCH2(g)", "rev-vdW-DF2": [1.07, 1.07, 7.2, 9.0, 10.3], "r²SCAN+rVV10": [1.23, 1.23, 5.4, 7.6, 9.1], "optB88-vdW": [1.1, 1.1, 6.8, 8.7, 10.1], "RPBE": [0.33, 0.33, 13.0, 13.1, 13.1], "log10_prefactor": 18.4}, {"step": "CH2CCH2* → CH2CCH2(g)", "rev-vdW-DF2": [2.04, 2.04, -2.7, 0.9, 3.5], "r²SCAN+rVV10": [2.32, 2.32, -5.7, -1.5, 1.4], "optB88-vdW": [1.99, 1.99, -2.1, 1.4, 3.9], "RPBE": [1.17, 1.17, 6.5, 8.6, 10.0], "log10_prefactor": 18.9}, {"step": "Ni* → Ni(s)", "reaction_energy_eV": {"rev-vdW-DF2": 0.28, "r²SCAN+rVV10": 0.28, "optB88-vdW": 0.23, "RPBE": 0.4}}]}]}, "competing_reactions": {"fastest_steps_of_each_reactant_and_ligand": {"Ni(CH2CHCH2)2*": [{"step": "Ni(CH2CHCH2)2* → Ni(CH2CHCH2)* + CH2CHCH2*", "values": "as above"}, {"step": "Ni(CH2CHCH2)2* + H* → Ni(CH2CHCH2)* + CH3CHCH2*", "note": "Its top is the highest of several saddles.", "rev-vdW-DF2": [-0.73, 0.65, 6.2, 7.5, 8.5], "r²SCAN+rVV10": [-0.71, 0.81, 4.5, 6.2, 7.3], "optB88-vdW": [-0.62, 0.68, 5.9, 7.3, 8.3], "RPBE": [-0.85, 0.54, 7.4, 8.5, 9.3], "bonds_at_the_saddle": "Ni–C 2.75 Å, C–H 1.10 Å", "log10_prefactor": 13.3}, {"step": "Ni(CH2CHCH2)2* → Ni(CH2CHCH2)(CH2CHCH)* + H*", "rev-vdW-DF2": [0.16, 1.34, 0.5, 2.6, 4.2], "r²SCAN+rVV10": [-0.01, 1.38, 0.0, 2.3, 3.9], "optB88-vdW": [0.17, 1.38, 0.1, 2.3, 3.9], "RPBE": [0.18, 1.41, -0.3, 2.0, 3.7], "bonds_at_the_saddle": "C–H 1.62 Å", "log10_prefactor": 14.5}, {"step": "Ni(CH2CHCH2)2* → Ni(CH2CHCH2)2(g)", "rev-vdW-DF2": [2.9, 2.9, -12.0, -6.8, -3.1], "r²SCAN+rVV10": [3.17, 3.17, -14.9, -9.2, -5.2], "optB88-vdW": [2.99, 2.99, -12.9, -7.6, -3.8], "RPBE": [1.52, 1.52, 2.7, 5.3, 7.2], "log10_prefactor": 18.7}], "SiH3Cl*": [{"step": "SiH3Cl* → SiH3Cl(g)", "rev-vdW-DF2": [0.29, 0.29, 12.4, 12.7, 12.9], "r²SCAN+rVV10": [0.3, 0.3, 12.3, 12.7, 12.9], "optB88-vdW": [0.36, 0.36, 11.6, 12.1, 12.4], "RPBE": [-0.15, 0.0, 13.0, 13.1, 13.1], "log10_prefactor": 15.3}, {"step": "SiH3Cl* → SiH2Cl* + H*", "rev-vdW-DF2": [-0.75, 0.52, 6.8, 7.6, 8.2], "r²SCAN+rVV10": [-0.97, 0.56, 6.4, 7.3, 7.9], "optB88-vdW": [-0.73, 0.57, 6.3, 7.2, 7.9], "RPBE": [-0.64, 0.62, 5.8, 6.8, 7.5], "bonds_at_the_saddle": "Si–H 1.66 Å", "log10_prefactor": 12.2}, {"step": "SiH3Cl* → SiH3* + Cl*", "rev-vdW-DF2": [-0.89, 0.55, 5.9, 6.9, 7.5], "r²SCAN+rVV10": [-1.07, 0.61, 5.3, 6.3, 7.1], "optB88-vdW": [-0.88, 0.62, 5.2, 6.3, 7.0], "RPBE": [-0.76, 0.76, 3.6, 5.0, 5.9], "bonds_at_the_saddle": "Si–Cl 2.26 Å", "log10_prefactor": 11.7}], "CH2CHCH2*": [{"step": "CH2CHCH2* → CH2CCH2* + H*", "rev-vdW-DF2": [0.18, 1.29, 1.3, 3.5, 5.0], "r²SCAN+rVV10": [0.05, 1.21, 2.2, 4.2, 5.6], "optB88-vdW": [0.23, 1.4, 0.1, 2.5, 4.2], "RPBE": [0.29, 1.42, 0.0, 2.4, 4.1], "bonds_at_the_saddle": "C–H 1.73 Å", "log10_prefactor": 14.8}, {"step": "CH2CHCH2* → CH2CHCH* + H*", "rev-vdW-DF2": [0.25, 1.54, -0.6, 2.0, 3.8], "r²SCAN+rVV10": [0.1, 1.57, -0.9, 1.8, 3.6], "optB88-vdW": [0.21, 1.61, -1.3, 1.4, 3.4], "RPBE": [0.17, 1.52, -0.4, 2.2, 4.0], "bonds_at_the_saddle": "C–H 1.41 Å", "log10_prefactor": 15.5}, {"step": "CH2CHCH2* → CH2CH* + CH2*", "rev-vdW-DF2": [0.81, 1.84, -5.0, -1.7, 0.7], "r²SCAN+rVV10": [0.8, 1.83, -4.9, -1.6, 0.8], "optB88-vdW": [0.77, 1.86, -5.1, -1.8, 0.6], "RPBE": [0.71, 1.95, -6.0, -2.5, 0.0], "bonds_at_the_saddle": "C–C 2.54 Å", "log10_prefactor": 14.6}]}, "the_precursor_alone": {"about": "One dose and purge of the precursor on the clean face at 400 °C, in rev-vdW-DF2's simulation.", "gases_given_off_less_taken_up_per_nm2": {"CH2CCH2(g)": 820, "Ni(CH2CHCH2)2(g)": -820, "CH3CHCH2(g)": 820, "H2(g)": 0.18, "C2H2(g)": 0.05, "CH3(g)": 0.023, "C2H4(g)": 0.011}, "left_on_each_nm2": {"Ni*": 16}, "one_of_its_routes": "Ni(CH2CHCH2)2(g) → Ni(s) + CH3CHCH2(g) + CH2CCH2(g)", "steps": [{"step": "Ni(CH2CHCH2)2(g) → Ni(CH2CHCH2)2*", "values": "as above"}, {"step": "Ni(CH2CHCH2)2* → Ni(CH2CHCH2)* + CH2CHCH2*", "values": "as above"}, {"step": "Ni(CH2CHCH2)* → Ni(CH2CCH2)* + H*", "values": "as above"}, {"step": "Ni(CH2CCH2)* → Ni* + CH2CCH2*", "values": "as above"}, {"step": "CH2CHCH2* + H* → CH3CHCH2*", "values": "as above"}, {"step": "CH3CHCH2* → CH3CHCH2(g)", "values": "as above"}, {"step": "CH2CCH2* → CH2CCH2(g)", "values": "as above"}, {"step": "Ni* → Ni(s)", "values": "as above"}]}, "by_thermodynamics": {"about": "Each reactant's most favourable overall reaction by itself or with the film, whatever its rate, among the calculated solids and this network's gases, by rev-vdW-DF2's free energy at 300 °C.", "Ni(CH2CHCH2)2": {"reaction": "7 NiSi2(s) + Ni(CH2CHCH2)2(g) → 8 NiSi(s) + 6 SiC(s) + 5 H2(g)", "electronic energy, and free energy at 200, 300 and 400 °C with each gas at 1 bar, in eV": {"rev-vdW-DF2": [-5.51, -8.08, -8.41, -8.75], "r²SCAN+rVV10": [-5.16, -7.73, -8.06, -8.4], "optB88-vdW": [-6.1, -8.66, -8.99, -9.33], "RPBE": [-2.98, -5.55, -5.88, -6.22]}, "agreement": "The functionals agree on the sign at 300 °C, where they differ by up to 3.11 eV, or 40% of its mean size."}, "SiH3Cl": {"reaction": "SiH3Cl(g) → 3/4 Si(s) + 1/4 SiCl4(g) + 3/2 H2(g)", "electronic energy, and free energy at 200, 300 and 400 °C with each gas at 1 bar, in eV": {"rev-vdW-DF2": [-0.21, -0.53, -0.59, -0.65], "r²SCAN+rVV10": [-0.18, -0.5, -0.56, -0.62], "optB88-vdW": [-0.17, -0.5, -0.56, -0.62], "RPBE": [-0.01, -0.33, -0.39, -0.45]}, "agreement": "The functionals agree on the sign at 300 °C, where they differ by up to 0.20 eV, or 38% of its mean size."}}, "decomposition_in_the_gas": {"method": "Single points in Gaussian bases in our DFT code, on PBE0-D3(BJ) structures, for the single steps that a search with the learned potential OrbMol-v2 found likeliest. Saddles have transition-state theory's rates, and bonds that break without one a ceiling, from rejoining at every collision. The rates are for 10 Pa of the vapour in 100 Pa of N2, and are forward ones alone, so less is lost where the products rejoin. Surfaces, chains and routes of several steps aren't counted, and can be far faster. Against 5 measured rates of silanes' and aluminium alkyls' eliminations at high pressure, the rates were off by a mean factor of 18.1 in ωB97M-V, 19.8 in PBE0-D3(BJ) and 86.0 in r²SCAN-D4. As free-energy barriers, in ωB97M-V, 8 differences between them of over 0.2 eV (0.68 on average) were 29% off, and 100% had the right sign. So ωB97M-V missed our pass mark (tenfold, with differences under 50% off and 85% right in sign). No transition metal's rate was checked, nor the slowing at low pressure. These rates aren't in the simulation.", "Ni(CH2CHCH2)2": {"fastest_at_400_°C": "Ni(CH2CHCH2)2 → Ni + CH2CHCH2CH2CHCH2", "doubts": ["Some of these results are doubtful; see the notes after them."], "log10 of a ceiling on the calculated channels' forward rate per second at 200, 300 and 400 °C": {"ωB97M-V": [-9.1, -4.5, -1.2], "PBE0-D3(BJ)": [-11.0, -6.0, -2.5], "r²SCAN-D4": [-18.6, -11.8, -7.0], "ωB97M(2)": [-25.7, -17.7, -12.1], "CCSD(T)": [-18.4, -12.1, -7.7]}, "notes_on_the_results": {"doubts": ["The fastest channel, Ni(CH2CHCH2)2 → Ni + CH2CHCH2CH2CHCH2, needs a change of spin, so its real rate may be lower by many powers of ten.", "ωB97M-V's energy of Ni(CH2CHCH2)2 → Ni + CH2CHCH2CH2CHCH2 is 84 kJ/mol below CCSD(T)'s 334 (both electronic), so the main value is unsure.", "The energy of Ni(CH2CHCH2)2 → Ni + CH2CHCH2CH2CHCH2 by ωB97M(2) lies 66 kJ/mol outside the other functionals' 250 to 357 (all electronic). Either side may be wrong."]}}, "SiH3Cl": {"fastest_at_400_°C": "SiH3Cl → SiHCl + H2", "log10 of the calculated channels' forward rate per second at 200, 300 and 400 °C": {"ωB97M-V": [-16.1, -11.2, -7.7], "PBE0-D3(BJ)": [-14.9, -10.2, -6.9], "r²SCAN-D4": [-14.4, -9.8, -6.6], "ωB97M(2)": [-17.2, -12.1, -8.5], "CCSD(T)": [-16.5, -11.5, -8.0]}}}}, "simulated_growth": {"about": "Simulated every 25 °C. Growth is the metal's atoms a nm² in the last cycle, and counts from 0.15. It's unlimited, as in chemical vapour deposition, if it's over 30 or if a dose of the precursor by itself still deposits over a quarter as much after 200 to 1,900 s of it, on the shared steps, which lack any traps or routes that this cycle's add. That deposit may then still be changing, by tenfold or more. What one reactant deposits otherwise is named at about that share, and etching is a net loss of the metal. Such rates assume an endless supply of gas. Self-limited growth needn't be saturated, since the cycle may clear the residues that stop a reactant by itself. A window is where growth is self-limited, the metal's share of the deposit is within 9 at.% of the film's, the precursor doesn't go on depositing with its residues, and no foreign solid is named. One is named only if it's favoured at the end of every dose (in unlimited growth, of the precursor's), among the elements and the incomplete set of compounds, nearly all binary, that were calculated. The face also has to hold over one atom a nm² of each of its foreign elements, even if only in whole ligands, so a solid may be favoured within a window too. Of several, the one that gains most for each of its atoms is named, though another may be more stable. Wherever growth passed those tests as self-limited, up to five cycles were also run with the precursor's dose 100 times as long, and likewise with that of any co-reactant with Al or Zn. The precursor's part of a deposit is its metal, and that co-reactant's is all the rest. Unless that part was then under 4.5 atoms a nm², or under 7.5 times the usual growth, whole runs followed with the dose 10 and 100 times as long, and one that swings gives its mean. A rise from one length to the next is steep if each usual dose's length adds over 0.15 atoms a nm², and over a quarter of the usual growth. Growth doesn't count as self-limited where that part passes 45 atoms a nm² (80 for the precursor on a metal, with a co-reactant of Si or B, or with one of Al or Zn where the precursor alone deposits under 0.15) with or after a steep rise, even if it then levels off. Where the hundredfold dose gave under 45, but over 13.5 and over 22.5 times the usual growth, a dose 1,000 times as long was run too, which counts only if its own rise is steep. All those runs start from the clean face, which a longer dose can poison sooner, so a rise can be missed. The amounts are given up to 400 °C, and not for the further runs. All four functionals put every checked deposition from a halide, a carbonyl or RuO4 too far uphill, by about half of its enthalpy's mean size, so a lack of growth, or etching, may be false even where they agree.", "doubt": "Any metal from the precursor by itself grows at this compound face's rates, though it would soon cover the face, so such growth may be false. The precursor's carbon has no sink in the model's main runs, so any that stays shuts the face, and limits the growth by assumption. A lack of deposition by the precursor alone, or a window's upper end, is therefore no sign that it's stable. In the other limit, if its carbon can also become graphite with no barrier, which may be too easy, the precursor alone first goes on depositing at 250 °C in rev-vdW-DF2. Only bare C atoms and chains become graphite, so any other fragments can jam the face, and delay that by over 100 K. At 225 °C in RPBE, where no growth is given, Ni starts to deposit within 200 more cycles, though perhaps not as the pure film. A functional was run so long at one temperature at most, so growth may start late at others too. Near or below the simulated amounts of Ni*, CH2CHCH2* and Cl*, DFT's layers rebuild the face or react, so their saturation is unsure, and a real face may go on reacting.", "rev-vdW-DF2": {"outcomes": {"50 to 150 °C": "no growth of NiSi2", "175 to 225 °C": "no growth of NiSi2, with solid C favoured", "250 to 650 °C": "unlimited growth, off the film's composition, with solid C favoured"}, "°C": [100, 150, 200, 250, 300, 350, 400], "Ni in a cycle": [0, 0, 0.026, 0.65, 8.5, 89, 800], "Si in a cycle": [0, 0, 0.0051, 0.057, 0.4, 3.6, 13], "Ni from the precursor alone, with no sink for its carbon": [0.013, 0.018, 0.018, 0.42, 8.0, 89, 800], "Ni from the precursor alone, if its residues can form solids, and its carbon graphite, with no barrier": [0.013, 0.018, 0.018, 0.42, 8.0, 89, 800], "still_changing_in_the_last_cycle": "100 °C", "earlier_cycles_that_did_grow_where_the_last_doesn't,_if_ten_or_more": {"100 °C": 59}, "C left in broken ligands by its first dose": [9.4, 0.98, 3.1, 1.8, 0.13, 0, 0], "at_225_°C_where_the_cycles_give_no_growth": {"left_on_each_nm2": {"Ni*": 16, "Cl*": 6.9, "Ni(CH2CHCH2)*": 3.5, "NiCl*": 0.54}, "most_limiting_step": "Ni(CH2CHCH2)* → Ni(CH2CCH2)* + H*, in the dose and purge of Ni(CH2CHCH2)2. Its barrier on the bare face is 1.73 eV. Made ten times faster both ways, it raises the growth a few cycles later from 0.12 to 0.55, the most of 11 tried that pile up no residue. Over the last 20 of 200 more cycles the mean growth is 0.56 with that haste, and 0.12 without."}}, "r²SCAN+rVV10": {"outcomes": {"50 to 225 °C": "no growth of NiSi2", "250 to 650 °C": "unlimited growth, off the film's composition, with solid C favoured"}, "°C": [100, 150, 200, 250, 300, 350, 400], "Ni in a cycle": [0, 0, 0.041, 0.5, 5.4, 41, 250], "Si in a cycle": [0, 0, 0, 0, 0.021, 0.12, 2.5], "Ni from the precursor alone, with no sink for its carbon": [0, 0.006, 0.017, 0.49, 5.0, 40, 250], "Ni from the precursor alone, if its residues can form solids, and its carbon graphite, with no barrier": [0, 0.006, 0.017, 0.49, 5.0, 40, 250], "still_changing_in_the_last_cycle": "50 °C", "earlier_cycles_that_did_grow_where_the_last_doesn't,_if_ten_or_more": {"50 °C": 13, "75 °C": 22, "100 °C": 32, "125 °C": 16, "225 °C": 53}, "C left in broken ligands by its first dose": [11, 9.3, 7.3, 0.61, 0.51, 0.8, 0.36], "at_225_°C_where_the_cycles_give_no_growth": {"left_on_each_nm2": {"Ni*": 16, "Cl*": 7.8, "Ni(CH2CHCH2)*": 3.6}, "most_limiting_step": "CH2CHCH2* → CH2CCH2* + H*, in the dose and purge of Ni(CH2CHCH2)2. Its barrier on the bare face is 1.21 eV. Made ten times faster both ways, it raises the growth a few cycles later from 0.15 to 1.3, the most of 5 tried that pile up no residue. Over the last 20 of 200 more cycles the mean growth is 1.3 with that haste, and 0.15 without."}}, "optB88-vdW": {"outcomes": {"50 to 125 °C": "no growth of NiSi2", "150 to 200 °C": "no growth of NiSi2, with solid C favoured", "225 °C": "self-limited growth, off the film's composition, with solid C favoured", "250 to 275 °C": "unlimited growth, off the film's composition, with solid C favoured", "300 °C": "growth, off the film's composition; the deposit rises steeply with a longer dose of Ni(CH2CHCH2)2, to several layers", "325 to 650 °C": "unlimited growth, off the film's composition, with solid C favoured"}, "°C": [100, 150, 200, 250, 300, 350, 400], "Ni in a cycle": [0.061, 0, 0.056, 1.1, 8.2, 78, 420], "Si in a cycle": [0.021, 0, 0, 0.03, 0.59, 3.6, 16], "Ni from the precursor alone, with no sink for its carbon": [0.021, 0.019, 0.015, 0.63, 0.3, 73, 410], "Ni from the precursor alone, if its residues can form solids, and its carbon graphite, with no barrier": [0.021, 0.019, 0.015, 0.63, 0.3, 74, 420], "atoms a nm² in a cycle with longer doses of Ni(CH2CHCH2)2": {"225 °C, where a longer dose's amounts are still changing": {"times as long": [1, 10, 100], "Ni": [0.25, 0.79, 0.85], "Si": [0.012, 0.012, 0.011]}, "300 °C": {"times as long": [1, 10, 100], "Ni": [8.2, 58, 25], "Si": [0.59, 0.17, 0.12]}}, "still_changing_in_the_last_cycle": "100 °C", "earlier_cycles_that_did_grow_where_the_last_doesn't,_if_ten_or_more": {"100 °C": 25, "125 °C": 37}, "C left in broken ligands by its first dose": [9.4, 9.5, 3.7, 5.2, 6.7, 2.4, 0.13], "at_200_°C_where_the_cycles_give_no_growth": {"left_on_each_nm2": {"Ni*": 16, "Cl*": 7.7, "Ni(CH2CHCH2)*": 2.2, "CH2CHCH*": 2.1}, "most_limiting_step": "Ni(CH2CHCH2)* → Ni(CH2CCH2)* + H*, in the dose and purge of SiH3Cl. Its barrier on the bare face is 1.74 eV. Made ten times faster both ways, it raises the growth a few cycles later from 0.056 to 0.13, the most of 10 tried that pile up no residue. Over the last 20 of 200 more cycles the mean growth is 0.11 with that haste, and 0.054 without."}}, "RPBE": {"outcomes": {"50 to 100 °C": "no growth of NiSi2", "125 to 225 °C": "no growth of NiSi2, with solid C favoured", "250 to 325 °C": "unlimited growth, off the film's composition, with solid C favoured", "350 to 650 °C": "unlimited growth, off the film's composition"}, "°C": [100, 150, 200, 250, 300, 350, 400], "Ni in a cycle": [0, 0, 0.039, 2.2, 12, 140, 1200], "Si in a cycle": [0, 0, 0, 0, 0, 0.007, 0.023], "Ni from the precursor alone, with no sink for its carbon": [0, 0.023, 0.029, 1.4, 12, 140, 1200], "Ni from the precursor alone, if its residues can form solids, and its carbon graphite, with no barrier": [0, 0.023, 0.029, 1.4, 12, 140, 1200], "still_changing_in_the_last_cycle": "125 to 150 and 200 °C", "earlier_cycles_that_did_grow_where_the_last_doesn't,_if_ten_or_more": {"225 °C": 26}, "C left in broken ligands by its first dose": [9.4, 6.4, 1.7, 4.7, 7.1, 8.9, 0], "at_225_°C_where_the_cycles_give_no_growth": {"left_on_each_nm2": {"Ni*": 8.5, "CH2CHCH*": 2.2, "Ni(CH2CHCH2)*": 0.47}, "Ni in a cycle, as the mean of the last 20 of 200 more": 0.76, "most_limiting_step": "Ni(CH2CHCH2)* → Ni(CH2CCH2)* + H*, in the dose and purge of SiH3Cl. Its barrier on the bare face is 1.71 eV. Made ten times faster both ways, it raises the growth a few cycles later from 0.0039 to 1.1, the most of 8 tried that pile up no residue. Over the last 20 of 200 more cycles the mean growth is 2.8 with that haste, and 0.76 without."}}, "rev-vdW-DF2, if every adsorbate crowds every other": {"50 to 175 °C": "no growth of NiSi2", "200 to 250 °C": "self-limited growth, off the film's composition", "275 to 400 °C": "unlimited growth, off the film's composition, with solid C favoured", "425 to 650 °C": "unlimited growth, off the film's composition"}, "rev-vdW-DF2, if a metal atom can join or leave the film with one halogen, as at a kink": {"50 to 150 °C": "no growth of NiSi2", "175 to 225 °C": "no growth of NiSi2, with solid C favoured", "250 to 650 °C": "unlimited growth, off the film's composition, with solid C favoured"}}, "one_simulated_cycle": {"about": "Cycle 100 of rev-vdW-DF2's simulation at 250 °C, on each nm². Only the largest amounts are given.", "doses": [{"dose": "Ni(CH2CHCH2)2", "gases_given_off_less_taken_up": {"Ni(CH2CHCH2)2(g)": -0.65, "CH2CCH2(g)": 0.43, "CH3CHCH2(g)": 0.41, "HCl(g)": 0.012}, "left_after_its_purge": {"Ni*": 16, "Cl*": 6.3, "Ni(CH2CHCH2)*": 3.5, "NiCl*": 0.89}, "change_in_solids": {"Ni(s)": 0.17}}, {"dose": "SiH3Cl", "gases_given_off_less_taken_up": {"CH3CHCH2(g)": 0.3, "CH2CCH2(g)": 0.16, "SiH3Cl(g)": -0.061, "HCl(g)": 0.042}, "left_after_its_purge": {"Ni*": 16, "Cl*": 6.3, "Ni(CH2CHCH2)*": 3.0, "NiCl*": 0.87}, "change_in_solids": {"Ni(s)": 0.33}}]}, "simulated_window_up_to_400_°C": {"rev-vdW-DF2": "none", "r²SCAN+rVV10": "none", "optB88-vdW": "none", "RPBE": "none", "agreement": "No functional has one.", "rev-vdW-DF2, if every adsorbate crowds every other": "none", "rev-vdW-DF2, if a metal atom can join or leave the film with one halogen, as at a kink": "none", "self-limited growth, without the window's other conditions": {"rev-vdW-DF2": "none", "r²SCAN+rVV10": "none", "optB88-vdW": "225 °C", "RPBE": "none"}}}